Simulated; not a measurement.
{"formula": "Sr2GdWO6", "space_group": "C2/m", "property": "Mössbauer parameters", "of": {"nucleus": "155Gd"}, "method": {"name": "r²SCAN", "program": "dft", "known_error": "In our tests its isomer shifts missed 17 measured ones by 0.02 mm/s on average, of a range of 0.7."}, "notes": ["The parameters are for atoms at rest. Velocities are for the γ ray of 86.5 keV. They are calculated without the U, on the structure and in the magnetic order that r²SCAN+U gave. The coupling is eQVzz, for the ground level's tabulated quadrupole moment Q of +1270 mb (Stone, IAEA, INDC(NDS)-0833, 2021).", "The isomer shift is against a source in SmPd₃, from the density at the nucleus by a straight line that is fitted to the measured shifts of 17 sites. Thirteen of those sites are in closely related silicides, and none is in an oxide. In our tests on three metals, Vzz was 0.4 to 1.6 times the measured one.", "Spin–orbit coupling is left out, which can move the gradients at and beside Gd and W. In our tests it moved some heavy elements' by next to nothing, and Bi's in Bi₂Se₃ by over half.", "The gradients are those of the magnetic state, whose order, uneven filling of the orbitals or slight distortion can give a site a gradient or an asymmetry that the structure's symmetry forbids.", "Where the asymmetry is near 1, the signs and Vzz's axis say little.", "The remaining notes are on the crystal's structure and ground state.", "The gap in r²SCAN+U may be too narrow, but a U on Mo or W can also open a gap in a crystal that is really a metal.", "The magnetic orders were compared without spin–orbit coupling, which is strong on W, and can change which is lowest.", "r²SCAN+U can choose the wrong magnetic order, or give one to a crystal that really has none."], "caution": "The crystal's structure or ground state is in some doubt; see the notes after the results.", "structure": {"cell": {"a": 10.021, "b": 5.911, "c": 5.926, "beta": 125.43}, "sites": [["Sr", "4i", 0.2471, 0, 0.7288], ["Gd", "2a", 0, 0, 0], ["W", "2d", 0, 0.5, 0.5], ["O", "4i", 0.275, 0, 0.1829], ["O", "8j", 0.0527, 0.2619, 0.3187]], "relaxed_in": "r²SCAN+U (U = 3 eV on W)", "starting_structure": "a calculated one from the Alexandria database"}, "values": {"sites": {"Gd": {"isomer_shift_mm_per_s": 0.46, "quadrupole_coupling_mm_per_s": 4.03, "Vzz_1e21_V_per_m2": 9.15, "asymmetry": 0.98}}}, "ground_state": {"method": "r²SCAN+U", "program": "dft", "energy_above_hull_meV_per_atom": 32, "magnetic_order": "antiferromagnetic"}, "notes_on_the_results": {"notes": ["At Gd the asymmetry is so near 1 that the quadrupole coupling and Vzz have no sign.", "No hyperfine field is given, since in our tests at Eu and Gd its contact part was 3 to 8 times the whole measured field.", "The remaining notes are on the crystal's structure and ground state.", "The lowest calculated mixture of competing phases rests on the fitted energy of W, with which that metal's compounds are usually off by 0.1 eV for each of its atoms, and seldom by over 0.3. Alloys and other metal-rich compounds of W are left out in r²SCAN+U, and one of them might lower the mixture.", "The electrons with a U may settle in several states, and this is the lowest that a search found in this cell."]}, "run_times": {"this_property": ["r²SCAN single point, 2 runs (20 atoms, spin-polarised): 31 s (36 k-points) and 1.8 min (150 k-points) on 16 vCPUs (Intel Xeon).", "r²SCAN single point with electric field gradients (20 atoms, 150 k-points, spin-polarised): 91 s on 16 vCPUs (Intel Xeon).", "Together these used 61 vCPU-minutes."]}}